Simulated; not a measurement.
{"formula": "SrMo6S8", "space_group": "R-3", "property": "dilute substitutional solute", "of": {"solute": "Si"}, "method": {"name": "r²SCAN supercell, relaxed in a fixed cell and corrected for its strain", "program": "dft", "known_error": "In pure non-magnetic metals, plain r²SCAN missed 22 measured heats of solution by 0.13 eV on average and up to 0.5, 32 changes of volume by 0.6 Å³ and up to 3.8, with transition metals' the worst, and 18 bindings with a vacancy by 0.07 eV and up to 0.2, and all three heats at saturation were 0.3 to 0.7 eV too high; no compound was checked; no magnet was checked in this functional."}, "notes": ["One atom of Si took the place of one of S or Sr or Mo in a ferromagnetic supercell of 60 atoms that repeats every 11.4 Å, and the atoms were relaxed in the fixed cell. Each of four unlike sites was calculated.", "An element's sites are numbered in the order in which the structure lists them."], "caution": "Some of these results are doubtful; see the notes after them.", "structure": {"cell": {"a": 9.314, "c": 11.624}, "sites": [["Sr", "3a", 0, 0, 0], ["Mo", "18f", 0.0134, 0.1704, 0.4053], ["S", "6c", 0, 0, 0.2467], ["S", "18f", 0.0115, 0.3768, 0.2517]], "relaxed_in": "r²SCAN", "starting_structure": "a measured one from the Crystallography Open Database"}, "values": {"replaces": "S", "site": ["S", "18f", 0.0115, 0.3768, 0.2517], "heat_of_solution_from_its_element_eV": 1.07, "chemical_potential_of_the_replaced_atom_for_that_heat_from_its_element_eV": -1.55, "heat_of_solution_at_saturation_eV": 1.94, "change_of_volume_Å3_per_solute_atom": -2.4}, "ground_state": {"method": "r²SCAN", "program": "dft", "energy_above_hull_meV_per_atom": 0, "magnetic_order": "ferromagnetic", "kind_of_order_is_decided_in_this_method": false}, "notes_on_the_results": {"notes": ["Its heat of solution on S2 is 1.07 eV, counted from Si (space group Fd-3m). That is for the growth of the host that favours the solute most, with a chemical potential, counted from the element at 0 K, of −1.55 eV for S, in equilibrium with elemental Mo and solid SrS from the Materials Project. The heat would be 2.08 eV on Sr, 2.20 eV on Mo and 2.30 eV on S1, in the growth that favours each. So those differences needn't be site preferences. The Si prefers the site of S2 to that of Mo by 1.37 eV where the host is grown poorest in S, the site of S2 to that of Sr by 0.92 eV where it is poorest in Sr, and the site of S2 to that of Mo by 0.92 eV where it is poorest in Mo. At saturation the heat on S2 is 1.94 eV, with chemical potentials, counted from the elements at 0 K, of −0.66 eV for Si and −1.35 eV for S, in equilibrium with solid MoS₂ from the Materials Project, solid SrS from the Materials Project and solid Mo₅Si₃ from the Materials Project. The higher the heat at saturation, the less dissolves.", "With the Si on S2, relaxing moves the nearest atoms: 4 Mo by between 0.08 Å inwards and 0.05 Å outwards. The Si ends 0.44 Å off the site, and as nearest neighbours has 4 Mo at 2.38 to 2.79 Å. By the cell's stress and the host's bulk modulus, each atom of Si would shrink the crystal by 2.4 Å³, or 12% of a mean atom's volume. The Si has next to no moment. It changes the crystal's net moment by −3.83 μB. The supercell loses most of its net moment, so a lone defect's effect on the moment may be very different.", "On Sr the Si would change the volume by −4.7 Å³, ends 0.91 Å off the site, and has 2 S at 2.32 Å. On Mo it would change the volume by −0.6 Å³, and has 5 S at 2.21 to 2.45 Å and 4 Mo at 2.82 to 3.20 Å. On S1 it would change the volume by +2.9 Å³, and has 3 Mo at 2.51 Å and 1 Sr at 2.90 Å.", "No site between the atoms was calculated. Each cell was relaxed again after the Si had been pushed 0.3 Å off its place, so that no symmetry could hold it. That lowered the cell's energy by 0.50 eV for the lone Si on Sr, and the results above are for that form. A lower form may still have been missed. Zero-point motion and the entropy of vibrations are left out.", "The remaining notes are on the crystal's structure and ground state.", "The magnetic order is undecided, since a rougher run with opposed spins, which are slight within the atomic spheres, ended near or below parallel spins and wasn't followed up. DFT often gives a metal weak moments that the real one lacks, so this one's may not be real.", "The ground state's Fermi level lies about 0.4 eV below a gap of about 1.2 eV, with 2 holes between them for every 15 atoms."]}, "run_times": {"this_property": ["Choice of a supercell: 2 s on 16 vCPUs (AMD EPYC).", "r²SCAN single point, 13 runs: from 20 s (15 atoms, 500 k-points, spin-polarised) to 12 min (60 atoms, 5×5×5 k-mesh, spin-polarised) on 16 vCPUs (AMD EPYC), summing to 52 min.", "r²SCAN relaxation in a fixed cell, 19 runs (60 atoms, 3×3×3 k-mesh): from 79 s (spin-polarised, 5 steps) to 12 min (spin-polarised, 11 steps) on 16 vCPUs (AMD EPYC), summing to 1.7 h.", "Together these used 42 vCPU-hours.", "Its runs, timed or not, include those on the perfect crystal, but not any shared ones behind its elements' energies and its competing phases."]}}